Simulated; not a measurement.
{"formula": "C7H5ClN4", "space_group": "P-1", "property": "Bader charges", "method": {"name": "r²SCAN+rVV10, with Bader's analysis of the density", "program": "our DFT code", "known_error": "In our tests on over 100 crystals, our DFT code's and VASP's mean charges of an element differed by 0.01 e in the median, and by about 0.3 e at most, in perchlorates, where our DFT code's match a calculation with all the electrons."}, "notes": ["Sites are numbered by element in the order of the structure's list, and are given only where an element's atoms differ by 0.05 e or more.", "A Bader charge is not an oxidation state: in a salt it's usually smaller, and in an alloy it also counts how the atoms share the space.", "Our own script averages the atoms' charges, and gives any maximum of the density on a bond between two like atoms of a non-metal or metalloid to those atoms.", "The remaining notes are on the crystal's structure and ground state.", "In a crystal of molecules, the gap in r²SCAN+rVV10 was typically 35 to 45% narrower than by G₀W₀ in our tests."], "values": {"mean_charges_e": {"C": 0.38, "H": 0.13, "N": -0.76, "Cl": -0.24}, "charges_of_unlike_sites_e": {"C1": 0.01, "C2": 0.05, "C3": 0.52, "C4": -0.02, "C5": 1.0, "C6": 0.36, "C7": 0.7, "H1": 0.13, "H2": 0.17, "H3": 0.09, "H4": 0.08, "H5": 0.17, "N1": -0.74, "N2": -0.93, "N3": -0.68, "N4": -0.69}, "mean_basin_volumes_Å3": {"C": 9.8, "H": 6.0, "N": 12.8, "Cl": 31.0}}, "structure": {"cell": {"a": 5.614, "b": 6.177, "c": 11.011, "alpha": 81.87, "beta": 77.72, "gamma": 86.98}, "sites": [["C", "2i", 0.0234, 0.2549, 0.4631], ["C", "2i", 0.1106, 0.2766, 0.3359], ["C", "2i", 0.1164, 0.8088, 0.1544], ["C", "2i", 0.1192, 0.2051, 0.8692], ["C", "2i", 0.1979, 0.2425, 0.5378], ["C", "2i", 0.2716, 0.2246, 0.753], ["C", "2i", 0.3633, 0.2838, 0.2952], ["H", "2i", 0.0115, 0.711, 0.7289], ["H", "2i", 0.1697, 0.7515, 0.4957], ["H", "2i", 0.1696, 0.2024, 0.9585], ["H", "2i", 0.2885, 0.8272, 0.0882], ["H", "2i", 0.4668, 0.2379, 0.7224], ["N", "2i", 0.1132, 0.7972, 0.2758], ["N", "2i", 0.1262, 0.2227, 0.6684], ["N", "2i", 0.4361, 0.2502, 0.493], ["N", "2i", 0.4799, 0.729, 0.6305], ["Cl", "2i", 0.4888, 0.3149, 0.1361]], "relaxed_in": "r²SCAN+rVV10", "starting_structure": "a measured one from the Crystallography Open Database"}, "ground_state": {"method": "r²SCAN+rVV10", "program": "our DFT code", "energy_above_hull_meV_per_atom": 396, "magnetic_order": "none"}, "notes_on_the_results": {"notes": ["The basins leave out 2% of the cell, where the density is under 0.001 electrons per bohr³.", "The remaining notes are on the crystal's structure and ground state.", "Its volume ends 8% smaller than in the measured structure from which it began. The calculation leaves out thermal and zero-point expansion."]}, "run_times": {"this_property": ["Our DFT code, r²SCAN+rVV10 single point with Bader charges (34 atoms, 108 k-points): 18 s on 16 vCPUs (AMD EPYC)."]}}